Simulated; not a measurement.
{"formula": "Gd3In5", "space_group": "Cmcm", "property": "Bader charges", "method": {"name": "r²SCAN, with Bader's analysis of the density", "program": "our DFT code", "known_error": "In our tests on over 100 crystals, our DFT code's and VASP's mean charges of an element differed by 0.01 e in the median, and by about 0.3 e at most, in perchlorates, where our DFT code's match a calculation with all the electrons."}, "notes": ["Sites are numbered by element in the order of the structure's list, and are given only where an element's atoms differ by 0.05 e or more.", "A Bader charge is not an oxidation state: in a salt it's usually smaller, and in an alloy it also counts how the atoms share the space.", "Our own script averages the atoms' charges, and gives any maximum of the density on a bond between two like atoms of a non-metal or metalloid to those atoms.", "Electrons between the atoms, as in an electride, count as an atom's unless the density has a maximum there.", "The remaining notes are on the crystal's structure and ground state.", "r²SCAN can choose the wrong magnetic order in a metal."], "structure": {"cell": {"a": 9.986, "b": 8.128, "c": 10.386}, "sites": [["Gd", "4c", 0, 0.1258, 0.25], ["Gd", "8e", 0.2952, 0, 0], ["In", "4c", 0, 0.5089, 0.25], ["In", "8f", 0, 0.192, 0.5479], ["In", "8g", 0.2135, 0.7894, 0.25]], "relaxed_in": "r²SCAN", "starting_structure": "a calculated one from the Open Quantum Materials Database"}, "values": {"mean_charges_e": {"Gd": 1.35, "In": -0.81}, "charges_of_unlike_sites_e": {"Gd1": 1.31, "Gd2": 1.37, "In1": -0.63, "In2": -0.85, "In3": -0.86}, "mean_basin_volumes_Å3": {"Gd": 20.7, "In": 29.7}}, "ground_state": {"method": "r²SCAN", "program": "our DFT code", "energy_above_hull_meV_per_atom": 0, "magnetic_order": "antiferromagnetic"}, "run_times": {"this_property": ["Our DFT code, r²SCAN single point with Bader charges (32 atoms, 108 k-points, spin-polarised): 4.1 min on 16 vCPUs (AMD EPYC)."]}}